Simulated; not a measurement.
{"formula": "Cd4ZnS5", "space_group": "R3m", "property": "dielectric response", "method": {"name": "r²SCAN perturbation theory, at 0 K", "program": "dft", "known_error": "In our tests against measurements, in r²SCAN, electronic permittivities of main-group and closed-shell compounds were typically 4% too high (65 crystals), and static ones under 20 were 4% off (85, mostly measured at room temperature)."}, "notes": ["The indices and the reflectance, at normal incidence, hold well below the gap and above the vibrations, and the polarisability is by Clausius and Mossotti's relation. A single permittivity is a mean over directions, and the single index and the reflectance follow from the mean electronic permittivity. The principal indices are listed lowest first, and the birefringence is their spread.", "Tensors have x along a and y in the plane of a and b, and a Born tensor is that of the atom at its site's listed position, with a row for each direction of the field. An element's sites are numbered in the structure's order.", "The listed frequencies are harmonic, at Γ and transverse, with each degenerate set given once. Stability away from Γ wasn't calculated.", "The static permittivity is for a cell that keeps its shape, so it leaves out any part from a piezoelectric strain.", "The remaining notes are on the crystal's structure and ground state.", "The gap in r²SCAN is typically 20 to 30% too narrow, by our tests."], "caution": "Some of these results are doubtful; see the notes after them.", "values": {"static_permittivity": 9.22, "electronic_permittivity": 5.51, "ionic_permittivity": 3.71, "refractive_index": 2.35, "principal_refractive_indices": [2.342, 2.342, 2.358], "birefringence": 0.016, "reflectance_below_the_gap": 0.162, "electronic_polarisability_Å3_per_formula_unit": 34.7, "static_permittivity_tensor": [[9.36, 0, 0], [0, 9.36, 0], [0, 0, 8.92]], "electronic_permittivity_tensor": [[5.49, 0, 0], [0, 5.49, 0], [0, 0, 5.56]], "born_charges_e": [{"site": "Cd1", "mean": 2.17, "tensor": [[2.14, 0, 0], [0, 2.14, 0], [0, 0, 2.21]]}, {"site": "Cd2", "mean": 2.17, "tensor": [[2.13, 0, 0], [0, 2.13, 0], [0, 0, 2.26]]}, {"site": "Cd3", "mean": 2.16, "tensor": [[2.15, 0, 0], [0, 2.15, 0], [0, 0, 2.18]]}, {"site": "Cd4", "mean": 2.16, "tensor": [[2.14, 0, 0], [0, 2.14, 0], [0, 0, 2.21]]}, {"site": "Zn", "mean": 2.15, "tensor": [[2.22, 0, 0], [0, 2.22, 0], [0, 0, 2.01]]}, {"site": "S1", "mean": -2.16, "tensor": [[-2.13, 0, 0], [0, -2.13, 0], [0, 0, -2.23]]}, {"site": "S2", "mean": -2.16, "tensor": [[-2.14, 0, 0], [0, -2.14, 0], [0, 0, -2.21]]}, {"site": "S3", "mean": -2.19, "tensor": [[-2.28, 0, 0], [0, -2.28, 0], [0, 0, -2.0]]}, {"site": "S4", "mean": -2.16, "tensor": [[-2.14, 0, 0], [0, -2.14, 0], [0, 0, -2.21]]}, {"site": "S5", "mean": -2.13, "tensor": [[-2.09, 0, 0], [0, -2.09, 0], [0, 0, -2.23]]}], "infrared_active_frequencies_cm-1": [30, 31, 39, 54, 86, 92, 136, 151, 207, 238, 243, 244, 250, 257, 301, 304, 304, 326], "permittivity_that_each_adds": [0.0, 0.0, 0.0, 0.0, 0.0, 0.0, 0.0, 0.02, 1.19, 1.23, 1.09, 0.01, 0.04, 0.1, 0.0, 0.0, 0.0, 0.01], "other_optical_frequencies_cm-1": [], "highest_polar_longitudinal_frequency_cm-1": 330}, "structure": {"cell": {"a": 4.078, "c": 50.371}, "sites": [["Cd", "3a", 0, 0, 0], ["Cd", "3a", 0, 0, 0.1963], ["Cd", "3a", 0, 0, 0.4019], ["Cd", "3a", 0, 0, 0.5981], ["Zn", "3a", 0, 0, 0.7988], ["S", "3a", 0, 0, 0.0503], ["S", "3a", 0, 0, 0.2465], ["S", "3a", 0, 0, 0.4524], ["S", "3a", 0, 0, 0.6484], ["S", "3a", 0, 0, 0.8449]], "relaxed_in": "r²SCAN", "starting_structure": "a calculated one from the Alexandria database"}, "ground_state": {"method": "r²SCAN", "program": "dft", "energy_above_hull_meV_per_atom": 24, "magnetic_order": "none"}, "notes_on_the_results": {"notes": ["The k-mesh may be coarse for the vibrations. It wasn't refined further, since a small error in their forces would change the static permittivity by under 4%.", "Of the 3.71 that the ions add to the mean permittivity, 1.23 comes from the vibration at 238 cm⁻¹ (kinetic energy 79% S and 21% Cd), 1.19 from that at 207 cm⁻¹ (72% S and 26% Zn) and 1.09 from that at 243 cm⁻¹ (76% S and 17% Cd). The polar vibrations' mean frequency, weighted by what each adds and taken over inverse squares, is 229 cm⁻¹. That leaves out those under 207 cm⁻¹, which together add only 0.03.", "The lowest optical vibration's kinetic energy is 68% Cd, 21% S and 11% Zn, and the highest one's 83% S and 14% Zn."]}, "run_times": {"this_property": ["r²SCAN DFPT Γ-point phonons, permittivity and Born charges with their ground state (10 atoms, 100 k-points, further k-points of its own for the field's response): 55 s on 16 vCPUs (AMD EPYC)."]}}